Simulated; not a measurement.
{"formula": "GeI2", "space_group": "P6_3mc", "property": "infrared spectrum", "method": {"name": "r²SCAN+rVV10, from the harmonic vibrations at Γ and the Born charges, with the response to a field in r²SCAN", "program": "our DFT code", "known_error": "In our tests of r²SCAN on 200 measured infrared and Raman lines of 41 crystals, half of the frequencies were within 1.6% and nine in ten within 7%, soft ones worst, but no intensity was compared with a measurement."}, "notes": ["By symmetry, the optical modes are 3E2, seen in Raman spectra alone; 2A1 + 2E1, seen in both Raman and infrared spectra; and 3B1, seen in neither.", "The lines are at their harmonic, transverse frequencies. Stability away from Γ wasn't calculated. Intensities are areas, averaged over directions and for a mole of the formula as it's written. A relative one has the largest as 100, and is null where symmetry forbids the line. Brackets give the direction of the field that is absorbed. Only the main shares of the kinetic energy are given.", "The values leave out spin–orbit coupling.", "The remaining notes are on the crystal's structure and ground state.", "The gap of a halide in r²SCAN+rVV10 is typically 25 to 35% too narrow, by our tests.", "With spin–orbit coupling a gap in r²SCAN+rVV10 is usually too narrow, so it needn't be nearer the real one than the gap without."], "caution": "Some of these results are doubtful; see the notes after them.", "structure": {"cell": {"a": 4.22, "c": 13.831}, "sites": [["Ge", "2b", "1/3", "2/3", 0], ["I", "2a", 0, 0, 0.1265], ["I", "2b", "1/3", "2/3", 0.3735]], "relaxed_in": "r²SCAN+rVV10", "starting_structure": "a calculated one from the Materials Cloud three-dimensional crystals database, as copied in the data set Massive Atomic Diversity"}, "values": {"infrared_active_lines": 4, "strongest_line_cm-1": 62, "its_intensity_km_per_mol": 774, "total_intensity_km_per_mol": 824, "highest_polar_longitudinal_frequency_cm-1": 188, "lines": [{"frequency_cm-1": 17, "symmetry": "E2", "relative_intensity": null, "raman_active": true, "kinetic_energy": "I 71%, Ge 29%"}, {"frequency_cm-1": 36, "symmetry": "B1", "relative_intensity": null, "raman_active": false, "kinetic_energy": "I 77%, Ge 23%"}, {"frequency_cm-1": 62, "symmetry": "E1 (⊥ c)", "relative_intensity": 100, "raman_active": true, "kinetic_energy": "Ge 78%, I 22%"}, {"frequency_cm-1": 65, "symmetry": "E2", "relative_intensity": null, "raman_active": true, "kinetic_energy": "Ge 71%, I 29%"}, {"frequency_cm-1": 83, "symmetry": "E2", "relative_intensity": null, "raman_active": true, "kinetic_energy": "I 100%"}, {"frequency_cm-1": 86, "symmetry": "E1 (⊥ c)", "relative_intensity": 0, "raman_active": true, "kinetic_energy": "I 100%"}, {"frequency_cm-1": 98, "symmetry": "B1", "relative_intensity": null, "raman_active": false, "kinetic_energy": "I 100%"}, {"frequency_cm-1": 105, "symmetry": "A1 (∥ c)", "relative_intensity": 0, "raman_active": true, "kinetic_energy": "I 100%"}, {"frequency_cm-1": 176, "symmetry": "A1 (∥ c)", "relative_intensity": 6, "raman_active": true, "kinetic_energy": "Ge 78%, I 22%"}, {"frequency_cm-1": 189, "symmetry": "B1", "relative_intensity": null, "raman_active": false, "kinetic_energy": "Ge 77%, I 23%"}]}, "ground_state": {"method": "r²SCAN+rVV10", "program": "our DFT code", "energy_above_hull_meV_per_atom": 0, "magnetic_order": "none"}, "repeats": [{"of": "the infrared spectrum", "report": ["Where the record gives no value, any figure that this repeat has for it isn't a value either.", "The force constants were calculated again, by displacements in VASP with r²SCAN+rVV10, on the first calculation's structure, with no atom relaxed again. The highest mode lies at 189 cm⁻¹. The line at 62 cm⁻¹ moves to 63. The strengths rest on Born charges from finite fields in VASP with r²SCAN+rVV10. The strongest line, at 63 cm⁻¹ and of symmetry E1, has 772 km/mol for each formula unit. All the infrared modes together have 822, or 7.70 km/mol for each Å³. The strongest has 94% of the whole spectrum's strength."]}], "notes_on_the_results": {"notes": ["The Born charges, as means over directions and each element's atoms, are 3.72 for Ge and −1.86 for I. A line's dipole needn't follow from the mean Born charges, since their principal values run from 1.70 to 4.74 for Ge and from −2.38 to −0.83 for I.", "The lowest vibration at Γ, at 17 cm⁻¹, is too near zero to tell whether the crystal would distort."]}, "run_times": {"this_property": ["Our DFT code, r²SCAN+rVV10 finite-difference Γ-point phonons with their ground state (6 atoms, 98 k-points): 26 s on 16 vCPUs (Intel Xeon).", "Our DFT code, r²SCAN DFPT permittivity and Born charges with their ground state (6 atoms, 98 k-points, further k-points of its own for the field's response): 43 s on 4 vCPUs (Intel Xeon).", "Together these used 9.8 vCPU-minutes."]}}